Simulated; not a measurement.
{"formula": "Cu4Si", "space_group": "Imma", "property": "electric field gradients and quadrupole couplings", "method": {"name": "r²SCAN", "program": "dft", "known_error": "In our tests on 74 crystals, 83 quadrupole couplings of various elements lay typically 10% from the measured ones, and within 25% four times in five, though small ones can be far off."}, "notes": ["The gradients are for atoms at rest. Vzz is the tensor's principal value of largest size. A coupling is the size of eQVzz/h, for the isotope's tabulated quadrupole moment Q (Stone, IAEA, INDC(NDS)-0833, 2021). A site's number counts its element's sites in the structure's order."], "caution": "Some of these results are doubtful; see the notes after them.", "values": {"sites": {"Cu1": {"Vzz_1e21_V_per_m2": -3.6, "asymmetry": 0.09, "Vzz_axis": "at 40° to its shortest bond (to Cu)", "isotope": "63Cu", "quadrupole_coupling_size_MHz": 19.2, "highest_NQR_line_MHz": 9.6}, "Cu2": {"Vzz_1e21_V_per_m2": -2.74, "asymmetry": 0.15, "Vzz_axis": "along a", "isotope": "63Cu", "quadrupole_coupling_size_MHz": 14.6, "highest_NQR_line_MHz": 7.33}, "Cu3": {"Vzz_1e21_V_per_m2": 0.73, "asymmetry": 0.4, "Vzz_axis": "at 69° to its shortest bond (to Cu)", "isotope": "63Cu", "quadrupole_coupling_size_MHz": 3.88, "highest_NQR_line_MHz": 1.99}, "Si": {"Vzz_1e21_V_per_m2": -1.66, "asymmetry": 0.98}}}, "structure": {"cell": {"a": 3.858, "b": 4.93, "c": 12.309}, "sites": [["Cu", "4a", 0, 0, 0], ["Cu", "4e", 0, 0.25, 0.3974], ["Cu", "8h", 0, 0, 0.8051], ["Si", "4e", 0, 0.25, 0.6092]], "relaxed_in": "r²SCAN", "starting_structure": "a calculated one from the Alexandria database"}, "ground_state": {"method": "r²SCAN", "program": "dft", "energy_above_hull_meV_per_atom": 88, "magnetic_order": "none"}, "notes_on_the_results": {"notes": ["By Löwdin's projections, Cu1's d orbitals hold 9.75 electrons, and dxy + dx²−y² − (dxz + dyz)/2 − dz² is −0.04, with z along the axis of Vzz; Cu2's d orbitals hold 9.74 electrons, and dxy + dx²−y² − (dxz + dyz)/2 − dz² is −0.05, with z along the axis of Vzz; Cu3's d orbitals hold 9.76 electrons, and dxy + dx²−y² − (dxz + dyz)/2 − dz² is 0.00, with z along the axis of Vzz. These counts move charge from anions to cations, so they compare only between sites with like neighbours, and to about 0.03 electron. A positive imbalance makes Vzz more positive, but uneven p orbitals, which aren't counted, often outweigh it.", "At Si, a coarser mesh of k-points may change the gradient by up to a quarter, or by 0.04 × 10²¹ V/m² where it is small.", "Where the asymmetry is near 1, Vzz's sign and axis say little.", "The remaining notes are on the crystal's structure and ground state.", "The crystal lies 88 meV per atom above another structure of this formula, one from our own calculations in space group P2_13."]}, "run_times": {"this_property": ["r²SCAN single point with electric field gradients, 2 runs (10 atoms): 13 s (1,600 k-points) and 47 s (3,888 k-points) on 16 vCPUs.", "r²SCAN single point (10 atoms, 800 k-points): 80 s on 4 vCPUs (Intel Xeon).", "Together these used 21 vCPU-minutes."]}}